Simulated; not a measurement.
{"formula": "Sr2MgWO6", "space_group": "I4/m", "property": "point defect", "of": {"defect": "N on O's site", "site": ["O", "4e", 0, 0, 0.259]}, "method": {"name": "r²SCAN supercell at one k-point, searched from several starting structures in PBEsol, relaxed in VASP, given its energies by single points in our DFT code, corrected for its size, and set against HSE06's band edges", "program": "VASP 6.6.1 for the supercells' structures, with our DFT code for their energies, our DFT code for the band edges and the permittivity, and pydefect 0.10.1 for the correction", "known_error": "Twenty-four acceptors' levels were 0.26 eV from measured ones on average, and mostly too deep; formation energies were 0.5 eV off for Schottky and Frenkel pairs, nearly all in halides, and a like calculation of neutral oxygen vacancies was 0.8 eV off. All those tests but the oxygen vacancies' had VASP's energies for the supercells, and not our DFT code's. The cells weren't relaxed again in our DFT code, which would usually change the energies only slightly. A capture's relaxation and emission peak are more sensitive to that."}, "notes": ["The remaining notes are on the crystal's structure and ground state.", "In a wide-gap oxide of Ti, V, Nb, Ta, Mo or W, the gap in r²SCAN is typically 0 to 15% below the measured edge of absorption, by our tests."], "caution": "Some of these results are doubtful; see the notes after them.", "structure": {"cell": {"a": 5.57, "c": 7.971}, "sites": [["Sr", "4d", 0, 0.5, 0.25], ["Mg", "2a", 0, 0, 0], ["W", "2b", 0, 0, 0.5], ["O", "4e", 0, 0, 0.259], ["O", "8h", 0.2238, 0.2946, 0]], "relaxed_in": "r²SCAN", "starting_structure": "a calculated one from the Materials Project"}, "values": {"host_band_gap_eV": 4.46, "stable_charges": null, "transition_levels": [{"charges": "+3/+2", "above_valence_band_eV": null, "below_conduction_band_eV": null}, {"charges": "+2/0", "above_valence_band_eV": null, "below_conduction_band_eV": null}, {"charges": "0/-1", "above_valence_band_eV": null, "below_conduction_band_eV": null}], "formation_energy_with_fermi_level_at_valence_band_top_eV": {"+3": null, "+2": null, "+1": null, "0": 2.35, "-1": 4.01}, "formation_energy_with_fermi_level_in_mid_gap_eV": 1.78, "growth_for_these_energies": {"favours_the_defect": "most", "chemical_potentials_from_elements_at_0_K_eV": {"N": -1.03, "O": -4.01}, "in_equilibrium_with": ["N₂ gas at 1000 K and 1 bar", "solid SrO from the Materials Project", "solid MgWN₂ (structure by analogy)"]}, "unpaired_electrons": {"+3": null, "+2": null, "0": 1, "-1": 0}, "capture_of_a_carrier": {"charge_before": 0, "captures": "electron", "zero_phonon_line_eV": 2.79, "relaxation_energy_eV": 1.45, "mean_phonon_energy_meV": 55, "huang_rhys_factor": 26.5, "classical_barrier_to_nonradiative_capture_eV": 0.31, "emission_peak_if_radiative_eV": 1.34, "emission_width_at_300_K_eV": 0.75}}, "ground_state": {"method": "r²SCAN", "program": "our DFT code", "energy_above_hull_meV_per_atom": 0, "magnetic_order": "none"}, "notes_on_the_results": {"notes": ["Charges from +3 to −1 were calculated, in a supercell of 60 atoms whose images lie 9.7 Å apart. There, at one mean-value k-point, away from Γ, VASP relaxed 20 defect structures with PBEsol, and then, with r²SCAN, the best at each charge that the defect held. A relaxation stops, often at its first step in the second functional, once it is predicted to gain under 4 meV more in the first or 8 meV in the second, and that gain is counted. One that runs out of steps may have up to 50 meV left. The size correction (after Kumagai and Oba) uses a static permittivity of 19 to 22 by axis. Of two sites it is on the one that is lowest at a charge of −1, by 0.06 eV in PBEsol. Its other charges were started only there, and on another site its levels may differ.", "Aligned by the mean electrostatic potential, HSE06's valence-band top lies 0.74 eV below r²SCAN's, and its conduction-band bottom 0.38 eV above r²SCAN's, whose gap is 3.34 eV with the supercell's settings. These values leave out spin–orbit coupling, which narrows the ground state's gap by 0.02 eV. Unless it is said below, a deep level stays put while those edges move, so its depth changes by that edge's shift.", "The formation energies and levels are from single points in our DFT code with r²SCAN, at the same k-point, on the structures that VASP relaxed: the perfect cell's and the defect's at charges of +3, +2, +1, 0 and −1. The elements' energies are our DFT code's too, as the chemical potentials are. The structures, the spins, the orbitals that decide which states count and the relaxation that follows a capture are VASP's. So are r²SCAN's own gap and band edges above, and the energy by which the perfect crystal traps a carrier, which therefore compares only roughly with the energies here.", "A charge between +2 and 0 may be stable too.", "At a charge of −1, it has 1 W at 1.80 Å and 1 Mg at 2.08 Å, where O had 1 W at 1.92 Å and 1 Mg at 2.06 Å. At a charge of 0, with one unpaired electron and 59% of the atoms' spin on one N, it has 1 W at 1.95 Å and 1 Mg at 2.11 Å, where O had 1 W at 1.92 Å and 1 Mg at 2.06 Å. At a charge of +2, with one unpaired electron and 57% of the atoms' spin on one N, it has 1 O at 1.36 Å and 1 W at 2.00 Å, where O had 1 W at 1.92 Å and 1 Mg at 2.06 Å (of which 1 Mg is now 3.14 Å away), and lies 1.4 Å off the site. At a charge of +3, it has 1 O at 1.34 Å and 1 W at 1.98 Å, where O had 1 W at 1.92 Å and 1 Mg at 2.06 Å (of which 1 Mg is now 3.38 Å away), and lies 1.6 Å off the site.", "At a charge of 0 the defect can capture an electron from the conduction-band bottom, which frees 2.79 eV. The atoms then move, by 3.2 amu^½ Å in mass-weighted distance, and give 1.45 eV to phonons, so the emission peaks at 1.34 eV. Of that relaxation, 0.40 eV is the correction for the cell's size, mostly for the ions' polarisation beyond it. The motion and its forces are only those within the cell. By the forces that set off that motion, the phonons' mean energy is 55 meV, and so the Huang–Rhys factor is 26. That makes the band 0.67 eV wide at half its height in the cold, and 0.75 eV at 300 K. The two states' parabolas cross 0.31 eV up, which is the classical barrier to capture without light. Any error in HSE06's gap passes into these energies. Stiff modes rule the phonons' mean energy, so the Huang–Rhys factor is a lower bound. The electron is taken from its band's edge, though by this method it first traps itself in this crystal, by 0.40 eV, which would lower the zero-phonon line by as much. In our tests in GaN, this method's emission peaks were 0.15 to 0.9 eV too low.", "N₂ and O₂ are taken as no richer than at 1000 K and 1 bar, and all else is at 0 K. With the Fermi level near enough to the valence-band top, or less than 0.45 eV below the conduction-band bottom, its energy is below zero, so it would form until it had pushed the Fermi level back.", "By this method, the last hole at a charge of +3 is bound hardly more deeply, if at all, than one that traps itself in the perfect crystal, which gains 0.57 eV with its self-interaction avoided. So it may belong or pass to the host, and that charge may not be stable. Only the nearest neighbours are listed, so longer bonds may be left out. In such a compound of W, HSE06's gap may be too wide as well as too narrow, and the levels' depths err with it. The edges' error also passes into the formation energies of charged states, and of those with a shallow or localised carrier.", "With two or more holes, this defect may have a lower structure than the search found, since the atoms around it can then bond or move in more ways than were tried. So the values that this is likeliest to change aren't given, and the others are for the structures that were found."]}, "run_times": {"this_property": ["Our DFT code, HSE06 single point with band energies (10 atoms, 4×4×4 k-mesh, bands at 5 k-points): 20 s on 16 vCPUs (AMD EPYC).", "Our DFT code, r²SCAN single point with band energies (10 atoms, 6×6×6 k-mesh, bands at 4 k-points): 6 s on 4 vCPUs (AMD EPYC).", "Our DFT code, r²SCAN DFPT Γ-point phonons, permittivity and Born charges with their ground state (10 atoms, 4×4×4 k-mesh, further k-points of its own for the field's response): 9 s on 16 vCPUs (AMD EPYC).", "pydefect, finite-size charge corrections, 24 runs: 2 to 3 s each on 4 vCPUs, summing to 63 s.", "Our DFT code, r²SCAN single point, 6 runs (60 atoms, 1 k-point): from 32 s (charged cell) to 61 s (spin-polarised, charged cell) on 4 vCPUs (Intel Xeon), summing to 4.8 min.", "Its runs, timed or not, include those on the perfect crystal, and any on an element, but not those behind its hull of competing phases."]}}